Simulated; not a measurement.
{"formula": "HgTeI", "space_group": "C2/m", "property": "orbital make-up of the electronic states", "method": {"name": "r²SCAN+rVV10, with Löwdin's projections of the states", "program": "our DFT code", "known_error": "In our tests on 61 crystals, our DFT code and VASP agreed within 0.05 eV on a centre and 1 point on a share nine times in ten, but another choice of orbitals often changes a share by 10 to 60% of itself, and typically moves a centre by 0.1 eV, or by 0.3 for an early metal's d and 0.7 for a metal's p."}, "notes": ["Our DFT code projects the states on free atoms' orbitals, made orthogonal by Löwdin's method, and our own script averages over energy, so counts and shares are approximate.", "A shell's centre is the mean energy of the middle 80% of its filled states, over all its element's atoms, and its marks are the means around their 10% and 90% points. Its count includes its share of the bonds, so a formally empty shell has one too.", "Energies are from the valence-band top, and states are counted down to −17 eV. A shell may have gaps between its marks, so its centre is a mean and needn't be a level. Weight in a distant band can pull a mark far out, and the centre too.", "The shares of the highest filled and the lowest empty state are means over any states that are degenerate with them. Those within 0.3 eV can differ, since a flatter band nearby can outweigh that state.", "The rest of the states lies in shells that aren't named, such as most elements' outer s, or in no orbital, as between the atoms. At the lowest empty state it is so large that the named shells are a poor description. Most metals' empty p shells aren't projected on, so their neighbours' counts and shares take in part of that weight.", "These states are calculated without spin–orbit coupling, which would split Hg 5d, I 5p and Te 5p."], "caution": "The crystal's structure or ground state is in some doubt; see the notes after the results.", "values": {"filled_shells": {"Hg 5d": {"electrons_per_atom": 10.0, "centre_eV": -6.81, "lower_mark_eV": -7.1, "upper_mark_eV": -6.1}, "Te 5s": {"electrons_per_atom": 1.9, "centre_eV": -11.18, "lower_mark_eV": -12.6, "upper_mark_eV": -6.7}, "Te 5p": {"electrons_per_atom": 4.3, "centre_eV": -2.58, "lower_mark_eV": -6.0, "upper_mark_eV": -0.8}, "I 5p": {"electrons_per_atom": 5.5, "centre_eV": -2.09, "lower_mark_eV": -4.7, "upper_mark_eV": -1.0}}, "shares_within_0.3_eV_of_the_valence_band_top_percent": {"Te 5p": 75, "I 5p": 14, "Hg 5d": 6, "the rest": 4}, "shares_within_0.3_eV_of_the_conduction_band_bottom_percent": {"Te 5p": 47, "Te 5s": 8, "I 5p": 7, "Hg 5d": 1, "the rest": 37}, "shares_of_the_highest_filled_state_percent": {"Te 5p": 79, "I 5p": 12, "Hg 5d": 7, "the rest": 3}, "shares_of_the_lowest_empty_state_percent": {"Te 5p": 47, "Te 5s": 9, "I 5p": 3, "Hg 5d": 1, "the rest": 40}}, "structure": {"cell": {"a": 12.761, "b": 4.539, "c": 7.672, "beta": 96.84}, "sites": [["Hg", "4i", 0.0763, 0, 0.283], ["Te", "4i", 0.3959, 0, 0.9192], ["I", "4i", 0.1496, 0, 0.6473]], "relaxed_in": "r²SCAN+rVV10", "starting_structure": "a calculated one from the Alexandria database"}, "ground_state": {"method": "r²SCAN+rVV10", "program": "our DFT code", "energy_above_hull_meV_per_atom": 21, "magnetic_order": "none"}, "notes_on_the_results": {"notes": ["The remaining notes are on the crystal's structure and ground state.", "The crystal's relaxation began in space group P-1 with 6 atoms in the primitive cell, and ended within 0.03 Å of the higher symmetry of space group C2/m.", "At its size, the gap in r²SCAN+rVV10 is typically 20 to 40% too narrow, by our tests, and can be under half the real one."]}, "run_times": {"this_property": ["Our DFT code, r²SCAN+rVV10 single point with density of states (6 atoms, 96 k-points, 936-point k-mesh for the density of states): 48 s on 16 vCPUs (Intel Xeon)."]}}